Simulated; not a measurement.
{"formula": "Rb2Y2NpO6", "space_group": "C2/m", "property": "magnetic ground state among collinear orders", "method": {"name": "r²SCAN+U (U = 1 eV on Np)", "program": "dft", "known_error": "Our tests don't give its error for the magnetic order of a compound of Np or Pu, and it can choose the wrong order, or give one to a crystal that really has none."}, "notes": ["The moments are spins alone, and a site's is that within a sphere whose radius is about 0.4 of its atom's shortest bond.", "The values with spin–orbit coupling rest on a further run, with no atom moved and the spins started along c. All the others leave it out. A small change in an actinide's spin doesn't show that the coupling matters little.", "The moments on neptunium are the spins alone, without the orbital moment, which opposes the spin and is usually as large or larger. The real moments on neptunium, and their order, may be quite different, or they may vanish.", "With spin–orbit coupling a gap in r²SCAN+U is usually too narrow, so it needn't be nearer the real one than the gap without.", "The nearest spins form triangles, whose three spins can't all be opposed. So a non-collinear order, which this search leaves out, may be lower."], "caution": "Some of these results are doubtful; see the notes after them.", "structure": {"cell": {"a": 6.04, "b": 10.444, "c": 6.929, "beta": 107.35}, "sites": [["Rb", "4g", 0, 0.1694, 0], ["Y", "4h", 0, 0.3344, 0.5], ["Np", "2c", 0, 0, 0.5], ["O", "4i", 0.2675, 0, 0.3354], ["O", "8j", 0.2181, 0.1679, 0.6652]], "relaxed_in": "r²SCAN+U (U = 1 eV on Np)", "starting_structure": "a calculated one from the Alexandria database"}, "values": {"magnetic_order": "antiferromagnetic", "kind_of_order_is_decided_in_this_method": false, "net_moment_μB_per_formula_unit": 0.0, "site_moments_μB": {"Np": [2.6, -2.6]}, "with_spin_orbit": {"sizes_of_spin_moments_μB": {"Np": 2.46}}, "without_it_on_the_same_k_points": {"sizes_of_spin_moments_μB": {"Np": 2.6}}, "list_of_orders": [{"order": "the ground state's order (spins opposed in 2/3 of the Np–Np pairs at 6.03 Å and none at 6.93 Å)", "energy_meV_per_magnetic_atom": -0.4}, {"order": "spins opposed in 2/3 of the Np–Np pairs at 6.03 Å and all at 6.93 Å", "energy_meV_per_magnetic_atom": -0.3}, {"order": "spins opposed in none of the Np–Np pairs at 6.03 Å and all at 6.93 Å", "energy_meV_per_magnetic_atom": 0.0}, {"order": "parallel spins", "energy_meV_per_magnetic_atom": 0}]}, "ground_state": {"method": "r²SCAN+U", "program": "dft", "energy_above_hull_meV_per_atom": 30}, "notes_on_the_results": {"notes": ["By their coarse meshes of k-points, the list's energies can be several meV off.", "The lowest orders that were compared lie within 1 meV per magnetic atom of each other, so in this method the crystal would order only below about 10 K, if at all, unless other pairs of spins couple more strongly.", "The magnetic order is undecided, since the lowest states are too close to rank with confidence. One of them has a net moment of 3.0 μB per formula unit, and the values are for another. Spins are opposed in 2/3 of the Np–Np pairs at 6.03 Å and in none at 6.93 Å. The spins form alternating (010) layers, 5.2 Å apart. With its spins parallel, the net moment is 3.00 μB per formula unit, which counts the spin outside the spheres too.", "This is the lowest state found from seven collinear starts. The list's distances and energies, per Np, are from rougher runs with fewer k-points, on the structure relaxed from parallel spins. With the full k-points, and relaxed only where that promised a gain, this state lies 0.4 meV per Np below parallel spins. Relaxing this order promised next to no gain, so its structure is the one to which the parallel start relaxed. The gap depends on the order: in r²SCAN+U and on the same k-points, another state, with a net moment of 3.0 μB per formula unit, has a gap that is 0.11 eV narrower. The list leaves out the state without moments, which lies at +2322.", "The electrons with a U may settle in several states, and this is the lowest that a search found in this cell. A run that starts from free atoms' orbitals, with high parallel spins, ends instead in another insulating state. That lies 20 meV per atom above the lowest state that a search of the orbitals finds, with both on a starting guess that a learned potential had relaxed and DFT hadn't."]}}